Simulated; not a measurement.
{"formula": "HgAu2Se2", "space_group": "C2/m", "property": "Bader charges", "method": {"name": "r²SCAN+rVV10, with Bader's analysis of the density", "program": "our DFT code", "known_error": "In our tests on over 100 crystals, our DFT code's and VASP's mean charges of an element differed by 0.01 e in the median, and by about 0.3 e at most, in perchlorates, where our DFT code's match a calculation with all the electrons."}, "notes": ["A Bader charge is not an oxidation state: in a salt it's usually smaller, and in an alloy it also counts how the atoms share the space.", "Our own script averages the atoms' charges, and gives any maximum of the density on a bond between two like atoms of a non-metal or metalloid to those atoms.", "The values leave out spin–orbit coupling.", "The remaining notes are on the crystal's structure and ground state.", "The gap in r²SCAN+rVV10 is typically 20 to 30% too narrow, by our tests."], "values": {"mean_charges_e": {"Hg": 0.39, "Au": -0.02, "Se": -0.17}, "mean_basin_volumes_Å3": {"Hg": 24.4, "Au": 27.6, "Se": 24.8}}, "structure": {"cell": {"a": 7.832, "b": 7.236, "c": 4.694, "beta": 103.47}, "sites": [["Hg", "2a", 0, 0, 0], ["Au", "4f", 0.25, 0.25, 0.5], ["Se", "4i", 0.2888, 0, 0.8532]], "relaxed_in": "r²SCAN+rVV10", "starting_structure": "a calculated one from the Open Quantum Materials Database"}, "ground_state": {"method": "r²SCAN+rVV10", "program": "our DFT code", "energy_above_hull_meV_per_atom": 37, "magnetic_order": "none"}, "run_times": {"this_property": ["Our DFT code, r²SCAN+rVV10 single point with Bader charges (5 atoms, 320 k-points): 27 s on 4 vCPUs (Intel Xeon)."]}}